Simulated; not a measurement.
{"formula": "Ti2CrRh9", "space_group": "P4/mmm", "property": "magnetic ground state among collinear orders", "method": {"name": "r²SCAN", "program": "dft", "known_error": "On metals of V to Ni other than oxides and halides in our tests, it told rightly whether a magnet has a net moment or is an antiferromagnet in 82 of 96, made strong magnets' net moments 14% too large on average, and gave moments to 13 of 22 that have no magnetic order. Its competing phases and elements may have used any of our builds. Put on one zero, their energies agreed within 0.13 meV per atom in nine of ten, but about one magnetic run in fifty ended in another state."}, "notes": ["The moments are spins alone, and a site's is that within a sphere whose radius is about 0.4 of its atom's shortest bond.", "A label such as Rh1 counts that element's sites, in the structure's order.", "r²SCAN puts the magnetic metals Cr, Fe and Co too low in energy beside many of their compounds, so one that has been made can seem unstable, most of all where that element is among its competing phases.", "Plain r²SCAN's moments in the antiferromagnetic metals that we tested were about right where the measured ones are large, but 1 to 2 μB too high where those are about 2 μB or less. Plain r²SCAN also gives moments, small or large, to many metals that have no magnetic order."], "caution": "Some of these results are doubtful; see the notes after them.", "values": {"magnetic_order": "antiferromagnetic", "kind_of_order_is_decided_in_this_method": true, "net_moment_μB_per_formula_unit": 0.0, "site_moments_μB": {"Cr": [2.54, -2.54], "Rh1": [0.22, -0.22, 0.0], "Rh3": [0.07, -0.07, 0.0], "Rh4": [0.19, -0.19, 0.1, -0.1, 0.0]}, "list_of_orders": [{"order": "the ground state's order (spins opposed in 1/4 of the Cr–Cr pairs at 3.80 Å and none at 11.44 Å)", "energy_meV_per_magnetic_atom": -9.0}, {"order": "parallel spins", "energy_meV_per_magnetic_atom": 0}, {"order": "spins opposed in none of the Cr–Cr pairs at 3.80 Å and all at 11.44 Å", "energy_meV_per_magnetic_atom": 7.3}, {"order": "spins opposed in half of the Cr–Cr pairs at 3.80 Å and none at 11.44 Å", "energy_meV_per_magnetic_atom": 11.3}, {"order": "spins opposed in all of the Cr–Cr pairs at 3.80 Å and all at 11.44 Å", "energy_meV_per_magnetic_atom": 22}]}, "structure": {"cell": {"a": 3.805, "c": 11.44}, "sites": [["Ti", "2g", 0, 0, 0.3343], ["Cr", "1a", 0, 0, 0], ["Rh", "1c", 0.5, 0.5, 0], ["Rh", "2e", 0, 0.5, 0.5], ["Rh", "2h", 0.5, 0.5, 0.3318], ["Rh", "4i", 0, 0.5, 0.1634]], "relaxed_in": "r²SCAN", "starting_structure": "a calculated one from the Alexandria database"}, "ground_state": {"method": "r²SCAN", "program": "dft", "energy_above_hull_meV_per_atom": 9}, "notes_on_the_results": {"notes": ["By their coarse meshes of k-points, the list's energies can be several meV off.", "Spins are opposed in 1/4 of the Cr–Cr pairs at 3.81 Å and in half at 5.38 Å. The spins form (100) layers 3.8 Å apart, two up and two down.", "This is the lowest state found from eight collinear starts. The list's distances and energies, per Cr, are from rougher runs with fewer k-points, on the structure relaxed from parallel spins. With the two compared states relaxed and with the full k-points, this state lies 6.5 meV per Cr below parallel spins. The list leaves out further states, from +15.4 up.", "By our own fit to the orders' energies, the couplings compete. So a non-collinear order, which this search leaves out, is likely to be lower.", "In its magnetic order, a distortion shifts atoms by up to 0.01 Å, which is averaged out in the structure that is given."]}}